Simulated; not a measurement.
{"formula": "BaLa2Ti3O10", "space_group": "Cmcm", "property": "orbital make-up of the electronic states", "method": {"name": "r²SCAN, with Löwdin's projections of the states", "program": "our DFT code", "known_error": "In our tests on 61 crystals, our DFT code and VASP agreed within 0.05 eV on a centre and 1 point on a share nine times in ten, but another choice of orbitals often changes a share by 10 to 60% of itself, and typically moves a centre by 0.1 eV, or by 0.3 for an early metal's d and 0.7 for a metal's p."}, "notes": ["Our DFT code projects the states on free atoms' orbitals, made orthogonal by Löwdin's method, and our own script averages over energy, so counts and shares are approximate.", "A shell's centre is the mean energy of the middle 80% of its filled states, over all its element's atoms, and its marks are the means around their 10% and 90% points. Its count includes its share of the bonds, so a formally empty shell has one too.", "What a shell has below the lowest energy that is counted, as in the 2s bands of N, O and F, is left out, so its count can be short.", "Energies are from the valence-band top, and states are counted down to −12 eV, or −17 for Ba 5p. A shell may have gaps between its marks, so its centre is a mean and needn't be a level. Weight in a distant band can pull a mark far out, and the centre too.", "The shares of the highest filled and the lowest empty state are means over any states that are degenerate with them. Those within 0.3 eV can differ, since a flatter band nearby can outweigh that state.", "The rest of the states lies in shells that aren't named, such as most elements' outer s, or in no orbital, as between the atoms. Most metals' empty p shells aren't projected on, so their neighbours' counts and shares take in part of that weight.", "The empty d shell of Ba is projected on for the shares, and not for the counts.", "The d shells of Ba and La are wide enough to take in part of the neighbours' states, so their weight in the filled states can be too high.", "The f shell of La is empty in the free atom, so its count is mixed in from other states, and its weight in the filled states depends much on the projection.", "These states are calculated without spin–orbit coupling, which would split Ba 5p.", "The remaining notes are on the crystal's structure and ground state.", "The gap in r²SCAN is typically 20 to 30% too narrow, by our tests."], "values": {"filled_shells": {"Ba 5p": {"electrons_per_atom": 5.9, "centre_eV": -10.2, "lower_mark_eV": -10.5, "upper_mark_eV": -9.1}, "La 5d": {"electrons_per_atom": 1.1, "centre_eV": -2.57, "lower_mark_eV": -3.9, "upper_mark_eV": -0.8}, "La 4f": {"electrons_per_atom": 0.2, "centre_eV": -1.45, "lower_mark_eV": -3.3, "upper_mark_eV": -0.3}, "Ti 3d": {"electrons_per_atom": 2.0, "centre_eV": -2.82, "lower_mark_eV": -3.9, "upper_mark_eV": -1.3}, "O 2p": {"electrons_per_atom": 4.9, "centre_eV": -1.92, "lower_mark_eV": -3.7, "upper_mark_eV": -0.4}}, "shares_within_0.3_eV_of_the_valence_band_top_percent": {"O 2p": 94, "La 4f": 1, "La 5d": 1, "Ti 3d": 1, "the rest": 2}, "shares_within_0.3_eV_of_the_conduction_band_bottom_percent": {"Ti 3d": 90, "La 5d": 4, "O 2p": 3, "La 4f": 2}, "shares_of_the_highest_filled_state_percent": {"O 2p": 95, "La 4f": 3, "the rest": 1}, "shares_of_the_lowest_empty_state_percent": {"Ti 3d": 93, "La 5d": 4, "La 4f": 2}}, "structure": {"cell": {"a": 3.914, "b": 28.37, "c": 7.679}, "sites": [["Ba", "4c", 0, 0.2589, 0.25], ["La", "4c", 0, 0.4266, 0.25], ["La", "4c", 0, 0.579, 0.25], ["Ti", "4a", 0, 0, 0], ["Ti", "8f", 0, 0.1473, 0.5039], ["O", "4b", 0, 0.5, 0], ["O", "4c", 0, 0.1456, 0.25], ["O", "4c", 0, 0.875, 0.25], ["O", "4c", 0, 0.9865, 0.25], ["O", "8f", 0, 0.0669, 0.0424], ["O", "8f", 0, 0.2081, 0.5433], ["O", "8f", 0, 0.367, 0.0064]], "relaxed_in": "r²SCAN", "starting_structure": "a calculated one from the Materials Project"}, "ground_state": {"method": "r²SCAN", "program": "our DFT code", "energy_above_hull_meV_per_atom": 0, "magnetic_order": "none"}, "notes_on_the_results": {"notes": ["The highest energy at which Ba 5p holds most of the states is −9.81 eV, and the next band begins 5.25 eV above that."]}, "run_times": {"this_property": ["Our DFT code, r²SCAN single point with density of states, 2 runs (32 atoms, 196 k-points, 1,568-point k-mesh for the density of states): 2.3 to 2.7 min each on 16 vCPUs (AMD EPYC).", "Of these, the runs added for the analysis of the shells (methods run: r²SCAN) used 43 vCPU-minutes.", "Of these, the runs added for the analysis of the band edges (methods run: r²SCAN) used 37 vCPU-minutes.", "A calculation may also rest on runs that weren't added for it."]}}